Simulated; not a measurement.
{"formula": "CdZnTeSe", "space_group": "I2_12_12_1", "property": "large polarons", "method": {"name": "r²SCAN+rVV10, by Fröhlich's model and Feynman's solution of it, from the band masses, the Born charges and the vibrations at Γ, with the response to a field in r²SCAN", "program": "dft", "known_error": "In our tests on six simple semiconductors and halides, the electrons' coupling lay within 20% of the value that follows from measurements in five (listed by Devreese, arXiv:cond-mat/0004497) and was half of it in CuCl (whose measured phonon we took from memory), and holes, edges of d or f bands and compounds of Pb, Bi or Po weren't tested."}, "notes": ["Spin–orbit coupling is left out. Where an edge is made of the levels of Te or Se, other than s levels, it can change that carrier's mass severalfold, and the other values change with the mass.", "Masses are in electron masses, at the polar phonons' energy from each band edge, and α is the Fröhlich coupling. The model leaves out short-range forces, which can trap a carrier whatever its α.", "The remaining notes are on the crystal's structure and ground state.", "Without spin–orbit coupling, a narrow gap in r²SCAN+rVV10 of a compound of Sb, Te, Hg or Tl can be too wide as well as too narrow.", "With spin–orbit coupling a gap in r²SCAN+rVV10 is usually too narrow, so it needn't be nearer the real one than the gap without."], "caution": "Some of these results are doubtful; see the notes after them.", "structure": {"cell": {"a": 6.113, "b": 6.133, "c": 11.994}, "sites": [["Cd", "4c", 0, 0.25, 0.1165], ["Zn", "4c", 0, 0.25, 0.6147], ["Te", "4a", 0.2758, 0, 0.25], ["Se", "4b", 0.25, 0.527, 0]], "relaxed_in": "r²SCAN+rVV10", "starting_structure": "a calculated one from the Open Quantum Materials Database"}, "values": {"electron_frohlich_coupling": 0.321, "electron_polaron_binding_meV": 8.0, "electron_polaron_mass_m_e": 0.11, "hole_frohlich_coupling": 0.699, "hole_polaron_binding_meV": 17, "hole_polaron_mass_m_e": 0.62, "mean_longitudinal_polar_phonon_meV": 25}, "ground_state": {"method": "r²SCAN+rVV10", "program": "dft", "energy_above_hull_meV_per_atom": 44, "magnetic_order": "none"}, "notes_on_the_results": {"notes": ["ε∞ is 7.19 and ε₀ is 10.3, and 1/ε∞ − 1/ε₀, as a mean over directions, is 0.0424. The longitudinal polar modes that screen most lie between 21 and 27 meV.", "Electrons, at Γ: the conductivity mass is 0.11, and α uses ⟨√m⟩² = 0.10. Summed over the polar modes, α is 0.32, and with a mean phonon of 25 meV the length √(ħ/2mω) is 38.5 Å. The polaron is bound by 8.0 meV, and its mass is 0.11.", "Holes, at Γ: the conductivity mass is 0.54, and α uses ⟨√m⟩² = 0.49, over 2 bands. Summed over the polar modes, α is 0.70, and with a mean phonon of 25 meV the length √(ħ/2mω) is 17.7 Å. The polaron is bound by 17.5 meV, and its mass is 0.62. With the band's anisotropy, the coupling adds to the polaron's mass, to first order, as α = 0.78 would in a round band. By direction and band, the masses run from about 0.094 to 1.8 or more, so one mass stands for them only roughly.", "Each band within 0.12 eV of an edge is calculated out to 0.4 Å⁻¹ from it, and interpolated smoothly between the calculated directions. The conductivity mass is from the carriers' mean squared speed in those bands, by Boltzmann's weights. Their kT is set to two fifths of the phonons' energy, so that a parabolic band's current would be carried at that energy.", "For the coupling and the range of masses, a band is taken as a parabola in each direction, which understates α and the polaron's mass where it flattens further out. Where it doesn't reach the phonons' energy, the parabola is fitted where it comes nearest to that, and is rough. In the coupling, a split-off band counts by its Boltzmann factor at 300 K, or is left out if it's over 0.04 eV away and flat in some direction. A polaron's mass is the conductivity mass times the factor that Feynman's whole solution gives for the ellipsoid that best fits its band.", "With so narrow a calculated gap, ε∞ and a light band's mass can be far off, and the polarons' values with them."]}, "run_times": {"this_property": ["r²SCAN+rVV10 finite-difference Γ-point phonons with their ground state (8 atoms, 96 k-points): 65 s on 16 vCPUs (AMD EPYC).", "r²SCAN DFPT permittivity and Born charges with their ground state (8 atoms, 96 k-points, 384-point k-mesh for the density and further k-points of its own for the field's response): 70 s on 16 vCPUs (AMD EPYC).", "r²SCAN+rVV10 single point with band energies (8 atoms, 48 k-points, bands at 56 k-points): 21 s on 4 vCPUs (AMD EPYC).", "Together these used 37 vCPU-minutes."]}}